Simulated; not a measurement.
{"formula": "HfSnS3", "space_group": "Pnma", "property": "doping limits", "method": {"name": "r²SCAN+rVV10 supercells of the charged native defects, at one k-point, corrected for their size, and set against HSE06's band edges", "program": "VASP 6.6.1, with our DFT code for the band edges and the permittivity, and pydefect 0.10.1 for the correction", "known_error": "Where two crystals' limits differed by 0.75 eV or more, the one with the lower value had reached the higher measured carrier density in 26 of 26 p-type pairs, mostly against three oxides, and 36 of 47 n-type ones, and in wide gaps the limits can be too hopeful by 0.7 eV or more."}, "notes": ["The limits are from vacancies of Hf, Sn and S; interstitial Hf, Sn and S; the antisites S on Hf, S on Sn, Hf on S, Hf on Sn, Sn on S and Sn on Hf. Net charges are in brackets, with any spin. With its electrons paired, each is taken at its usual charges, or, if it has none, at growing charges of both signs, up to one that is too great for it, and beyond 4 only as far as its ions' full charges lead. Unpaired electrons are tried where one of those states has a level for them. A listed state needn't be the defect's stable one anywhere in the gap, and at a high charge may include carriers that the host traps beside it. The supercell has 60 atoms, and its images lie 9.9 Å apart. There, at one mean-value k-point, away from Γ, VASP relaxed 88 defect structures with PBEsol, and then, with r²SCAN+rVV10, each defect's best at each charge that it held. A relaxation stops, often at its first step in the second functional, once it is predicted to gain under 4 meV more in the first or 8 meV in the second, and that gain is counted. One that runs out of steps may have up to 50 meV left. The size correction (after Kumagai and Oba) uses a static permittivity of 15 to 28 by axis.", "A limit is the Fermi level at which the first of these native defects costs nothing, and says nothing of whether a dopant dissolves or is shallow.", "The remaining notes are on the crystal's structure and ground state.", "The gap in r²SCAN+rVV10 is typically 20 to 30% too narrow, by our tests."], "values": {"host_band_gap_eV": 1.67, "p_type_limit_above_valence_band_eV": 0.03, "n_type_limit_below_conduction_band_eV": -0.02, "growth_for_these_limits": "the best for each doping"}, "structure": {"cell": {"a": 9.232, "b": 3.694, "c": 13.888}, "sites": [["Hf", "4c", 0.1604, 0.25, 0.0498], ["Sn", "4c", 0.0439, 0.25, 0.6712], ["S", "4c", 0.0142, 0.25, 0.8933], ["S", "4c", 0.1723, 0.25, 0.4942], ["S", "4c", 0.2691, 0.25, 0.2158]], "relaxed_in": "r²SCAN+rVV10", "starting_structure": "a measured one from the Crystallography Open Database"}, "ground_state": {"method": "r²SCAN+rVV10", "program": "our DFT code", "energy_above_hull_meV_per_atom": 0, "magnetic_order": "none"}, "notes_on_the_results": {"notes": ["Aligned by the mean electrostatic potential, HSE06's valence-band top lies 0.20 eV below r²SCAN+rVV10's, and its conduction-band bottom 0.21 eV above r²SCAN+rVV10's, whose gap is 1.26 eV with the supercell's settings. These values leave out spin–orbit coupling, which hardly changes the ground state's gap. The chemical potentials are bounded by the crystal's competing phases, calculated in our DFT code with r²SCAN+rVV10 at 0 K. Any lower form of its own formula is ignored.", "p-type limit: 0.03 eV, counted from the valence-band top into the gap. With the Fermi level there, interstitial Sn (4+) costs nothing. By HSE06's edges that is too near the edge to tell whether p-type doping is hindered. This is in the growth that favours p-type doping most, with chemical potentials, counted from the elements at 0 K, of −4.50 eV for Hf, −0.64 eV for Sn and −0.46 eV for S, in equilibrium with solid HfS₂ from the Materials Project and solid SnS₂ from the Materials Project.", "In that growth, with the Fermi level at the valence-band top, the formation energies, in the order in which the donors would pin it, are −0.10 eV for interstitial Sn (4+), −0.05 eV for interstitial Sn (3+, spin 1/2), 0.07 eV for interstitial Hf (4+), 0.07 eV for interstitial Sn (2+), 0.88 eV for interstitial Hf (3+, spin 1/2), 2.23 eV for Hf on S (6+), 0.81 eV for the S vacancy (2+), 1.13 eV for Hf on Sn (2+), 2.97 eV for Hf on S (5+, spin 1/2), 3.42 eV for Hf on S (4+), 1.92 eV for S on Sn (2+), 4.34 eV for Hf on S (3+, spin 1/2), 1.48 eV for the S vacancy (+, spin 1/2), 1.98 eV for S on Sn (+, spin 1/2), 2.53 eV for Hf on Sn (+, spin 1/2), 5.16 eV for Hf on S (2+) and 6.51 eV for Hf on S (+, spin 1/2). Interstitial Sn (4+) has 5 S at 2.58 to 2.77 Å and 1 Sn at 2.92 Å.", "n-type limit: −0.02 eV, counted from the conduction-band bottom into the gap, and so inside the band. Only with the Fermi level there would the Sn vacancy (2−) cost nothing. By HSE06's edges that is too near the edge to tell whether n-type doping is hindered. This is in the growth that favours n-type doping most, with chemical potentials, counted from the elements at 0 K, of −3.21 eV for Hf, 0.00 eV for Sn and −1.10 eV for S, in equilibrium with elemental Sn and solid HfS₂ from the Materials Project.", "In that growth, with the Fermi level at the conduction-band bottom, the formation energies, in the order in which the acceptors would pin it, are 0.04 eV for the Sn vacancy (2−), 0.60 eV for the Hf vacancy (4−), 0.38 eV for Sn on Hf (2−), 1.40 eV for the Hf vacancy (3−, spin 1/2), 2.25 eV for S on Hf (4−), 0.66 eV for Sn on Hf (−, spin 1/2), 1.75 eV for interstitial S (2−), 1.81 eV for Sn on S (2−), 2.91 eV for S on Hf (3−, spin 1/2), 6.34 eV for Hf on S (4−), 1.60 eV for the Sn vacancy (−, spin 1/2), 3.26 eV for S on Hf (2−), 3.28 eV for the S vacancy (2−), 6.02 eV for Hf on S (3−, spin 1/2), 2.19 eV for Sn on S (−, spin 1/2), 2.45 eV for interstitial S (−, spin 1/2), 5.33 eV for Hf on S (2−), 2.78 eV for the S vacancy (−, spin 1/2), 4.21 eV for S on Hf (−, spin 1/2) and 5.54 eV for Hf on S (−, spin 1/2). Where a defect costs more at a greater charge, by these energies it never takes that charge with the Fermi level in the gap. Around the Sn vacancy (2−), its 4 nearest S (at first 2.60 to 3.10 Å away) move by up to 0.2 Å outwards.", "S on Hf (2+) and S on Hf (+) are left out, since each doesn't hold that charge here, and takes electrons from the valence band or from distant atoms. S on Hf (6−) and S on Hf (5−) are left out, since each doesn't hold that charge here, and gives electrons to the conduction band or to distant atoms. Whether a defect holds a charge was tested only in PBEsol or r²SCAN, so a state that is left out might be held with the Fermi level between r²SCAN's band edge and HSE06's. Both limits lie beyond r²SCAN's own band edges, so such a state could pin the Fermi level sooner. A hole or an electron in a wide orbital that is made of a band's own states is taken to move with that band's edge from r²SCAN to HSE06. The formation energies above include that change, which is 0.43 eV for the S vacancy (2−), 0.21 eV for the S vacancy (−, spin 1/2) and 0.20 eV for the Sn vacancy (−, spin 1/2)."]}, "run_times": {"this_property": ["Our DFT code, r²SCAN single point, 2 runs (20 atoms): 7 s (20 k-points) and 30 s (84 k-points) on 4 vCPUs (AMD EPYC).", "Our DFT code, r²SCAN single point with band energies, 2 runs (20 atoms, 20 k-points): 11 s (bands at 20 k-points) and 14 s (bands at 92 k-points) on 16 vCPUs (AMD EPYC).", "Our DFT code, HSE06 single point with band energies (20 atoms, 32 k-points, bands at 4 k-points): 3.8 min on 32 vCPUs (AMD EPYC).", "Our DFT code, r²SCAN single point with band energies (20 atoms, 48 k-points, bands at 4 k-points): 32 s on 4 vCPUs (AMD EPYC).", "Our DFT code, r²SCAN DFPT Γ-point phonons, permittivity and Born charges with their ground state (20 atoms, 60 k-points, further k-points of its own for the field's response): 3.5 min on 16 vCPUs (AMD EPYC).", "pydefect, finite-size charge corrections, 129 runs: 2 to 4 s each on 4 vCPUs, summing to 5.2 min.", "Its runs, timed or not, include those on the perfect crystal, and any on an element, but not those behind its hull of competing phases."]}}